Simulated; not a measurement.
{"material": "amorphous Ge₃₈As₂₈Se₃₄", "family": "selector and phase-change alloys", "design": {"base": "Ge", "second": "Se", "second_percent": 34, "third": "As", "third_percent": 28, "fourth": null, "fourth_percent": 0}, "nominal_atomic_percent": {"As": 28.0, "Ge": 38.0, "Se": 34.0}, "method": "A learned potential (a NEP) cooled 6 melts of about 100 atoms (starting temperature 1200 K) at 0.7 K/ps, under 0.3 GPa, and another, PET-MAD, annealed them. r²SCAN+rVV10 then relaxed each glass's atoms and volume at 0 K. The melts were cooled under a load, which was chosen to bring six trial glasses near their measured densities. So fast a quench leaves more disorder than a real glass has, and the composition may really crystallise or unmix. VASP then calculated the cells in r²SCAN+rVV10 at one k-point, without spin. A cell counts as relaxed if no force is over 0.15 eV/Å. A learned potential proposes how the ions follow a strain or a field, and directions in which it slides are pinned. That can leave one cell's modulus a fifth too high. The moduli are Voigt's averages, an upper bound. Neighbours are counted within 0.4 Å of the sum of their covalent radii but not across four-membered rings, and their means are over the atoms. The mean bond length averages each kind of bond's median. The formation energy is from the elements' crystals and molecules, whose runs had their own cutoff and k-meshes, with no correction. The electrons' responses are plain r²SCAN's. The spectrum is of independent electrons on a finer mesh, with the empty bands raised by HSE06's shift. Tauc's line is fitted where α is 100,000 to 400,000 per cm. The index is at 1550 nm, from that spectrum alone. The index leaves out the defects' absorption, below the Tauc gap or under 0.25 eV in r²SCAN. A nearly gapless cell's index can be a fifth from the others'.", "check_against_measurements": {"summary": "Against measurements on chalcogenide films and glasses, this method's mean error, and its root-mean-square error in a change, were: density 3% low and 4% (32 cases, and 1 with no value); Young's modulus 14% low and 20% (32 cases); index 7% high and 11% (18 cases); dielectric constant κ 4% high and 24% (8 cases, and 2 with no value); Tauc gap 22% low and 29% (27 cases). Over amorphous materials of all sorts, they were 1% high and 2% for 50 bond lengths, and 1% high and 13% for 53 coordination numbers. Between like materials the Tauc gap did no better than predicting no change. There were too few cases to judge dielectric constant κ. No formation energy or thermal conductivity was compared.", "properties": {"density": {"bar": "met", "least_change_taken_as_resolved": "10%"}, "Young's modulus": {"bar": "missed, with an error in a change of 20%, against a bar of 13% and 44% for predicting no change", "least_change_taken_as_resolved": "22%"}, "refractive index": {"bar": "missed, with an error in a change of 11%, against a bar of 3.5% and 22% for predicting no change", "least_change_taken_as_resolved": "13%"}, "mean bond length": {"bar": "missed, with an error in a change of 2.7% among films, against a bar of 2% and 22% for predicting no change", "least_change_taken_as_resolved": "4%"}, "mean coordination number": {"bar": "missed, with an error in a change of 13% (15% among films), against a bar of 10% and 69% for predicting no change", "least_change_taken_as_resolved": "17%"}}, "failed": {"Tauc gap, between like materials": "an error in a change of 29%, against a bar of 9% and 24% for predicting no change"}}, "remarks": ["Tauc's line is fitted to the cells' mean r²SCAN spectrum of independent electrons, raised by that much, where α is 100,000 to 400,000 cm⁻¹."], "density_g_per_cm3": {"mean": 4.8, "standard_error": 0.034, "cells": 6}, "youngs_modulus_gpa": {"mean": 33.446, "standard_error": 1.511, "cells": 6}, "refractive_index": {"mean": 3.793, "standard_error": 0.123, "cells": 4}, "static_dielectric_constant": {"mean": 17.367, "standard_error": 1.122, "cells": 2}, "tauc_gap_ev": {"mean": 0.838, "standard_error": 0.088, "cells": 4}, "mean_coordination": {"mean": 3.047, "standard_error": 0.007, "cells": 6}, "mean_bond_length_angstrom": {"mean": 2.459, "standard_error": 0.004, "cells": 6}, "formation_energy_ev_per_atom": {"mean": -0.041, "standard_error": 0.004, "cells": 6}, "reuss_lower_bound_on_youngs_modulus_gpa": 30.668, "neighbours": {"As": {"As": {"number": 1.179, "median_distance_angstrom": 2.481}, "Ge": {"number": 1.762, "median_distance_angstrom": 2.487}, "Se": {"number": 0.179, "median_distance_angstrom": 2.429}}, "Ge": {"As": {"number": 1.298, "median_distance_angstrom": 2.487}, "Ge": {"number": 0.561, "median_distance_angstrom": 2.538}, "Se": {"number": 1.864, "median_distance_angstrom": 2.424}}, "Se": {"As": {"number": 0.147, "median_distance_angstrom": 2.429}, "Ge": {"number": 2.083, "median_distance_angstrom": 2.424}}}, "spectrum": {"note": "Near and below the gap it includes the defect states that so fast a quench leaves.", "photon_energy_ev": [0.3, 0.8, 1.3, 1.8, 2.3, 2.8, 3.3, 3.8], "epsilon_2": [0.0, 2.964, 3.53, 6.24, 8.603, 10.457, 11.513, 12.521]}, "notes_on_the_results": {"remarks": ["Cell 1 gave no response to a field. Its Born charges missed their sum rule by over 0.1 e an atom, as a stalled run's can, and it is left out.", "Cell 3 gave no response to a field. Its gap in r²SCAN is under 0.25 eV, which is too narrow for a finite field.", "HSE06's highest filled and lowest empty levels at Γ, which may be a defect's, lie 0.86, 1.10, 0.62, 0.77 eV apart in the cells. It puts the six levels on each side of the gap 0.35 eV further apart, on average, than r²SCAN does.", "The cells' own indices are 4.129, 3.575, 3.720, 3.725, and those cells' mean density is 4.810 g/cm³."]}, "run_times": ["melt and quench on a learned NEP in LAMMPS, and an anneal on PET-MAD-S 1.6, 6 runs (100 atoms): 758 to 913 s each on 4 vCPUs (Intel Xeon).", "r²SCAN+rVV10 relaxation in VASP, 6 runs (100 atoms): 451 to 1,382 s each on 16 vCPUs (AMD EPYC, Intel Xeon).", "r²SCAN response to a field in VASP, 3 runs (100 atoms): 1,201 to 4,491 s each on 16 vCPUs (AMD EPYC, Intel Xeon).", "r²SCAN+rVV10 elastic constants in VASP, 6 runs (100 atoms): 593 to 1,053 s each on 16 vCPUs (AMD EPYC, Intel Xeon).", "HSE06 levels in VASP, 4 runs (100 atoms): 106 to 168 s each on 16 vCPUs (Intel Xeon).", "r²SCAN optical spectrum in VASP, 4 runs (100 atoms): 316 to 831 s each on 16 vCPUs (Intel Xeon).", "r²SCAN+rVV10 force constants in VASP, 2 runs (100 atoms): 390 to 430 s each on 16 vCPUs (Intel Xeon).", "r²SCAN response to a field in VASP, with no result: 100 s on 16 vCPUs (AMD EPYC)."]}